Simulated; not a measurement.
{"conductor": "Mo (bcc)", "boundary": "Σ11 (113)[1-10] symmetric tilt boundary", "disorientation_deg": 50.5, "guest": "Al", "series": ["The resistance that guests add to the Σ11 (113)[1-10] symmetric tilt boundary of Mo (bcc)", "The resistance that Al adds to conductors' grain boundaries"], "method": "Landauer transmission at zero bias between two semi-infinite perfect crystals, from plane-wave PAW DFT in our DFT code, in r²SCAN, PBEsol and LAK (the meta-GGA of Lebeda, Aschebrock and Kümmel), all on one structure. The junction's potential comes from a slab of 104 atoms, with about 15 Å or more of each crystal, k-points that span 38 Å or more, a Gaussian smearing of 0.1 eV and no search for lower electronic states. Each crystal's potential comes from a bulk run of its own. The plane waves fade out smoothly around 450 eV in r²SCAN, 300 eV in PBEsol and 570 eV in LAK. The conductance per area, G, is averaged over the electrons' energies at 300 K, with the atoms at rest, and is summed over 887 inequivalent k-points in r²SCAN, which the program refined. With G₁ and G₂ the perfect crystals' ballistic conductances, the specific resistance is 1/G − (1/G₁ + 1/G₂)/2, a formula that takes the arriving electrons' directions to be randomised. 1 fΩ m² is 10⁻¹⁵ Ω m². Those sizes and methods are of the cell with 3.04 guests per nm². The clean boundary has the same cutoffs, in its own repeat.", "structure_found_by": "The clean boundary is flat, ordered and at 0 K. 5,109 trials on interatomic potentials, ranked by the learned potential PET-MAD, proposed its forms. r²SCAN relaxed the best in a periodic bicrystal, whose boundaries are about 14 Å apart, and this is the lowest that ended soundly, or the simplest that ties with it. It was then set between two perfect crystals at r²SCAN's lattice, which were held at the offset of that bicrystal's grains, and r²SCAN relaxed the 19 Å between them again, in a slab with about 7 Å or more of each. At 1.01 guests per nm², a learned potential proposed the guest's sites, r²SCAN relaxed 7 of them, and the lowest sound one was taken. Each denser cell starts from that site in a smaller repeat, with no new search, so it needn't be the lowest form at its coverage, and whether it would form wasn't calculated. Every cell was relaxed as a bicrystal with guests at one of its two boundaries, whose grains could part and slide, and then between perfect crystals as the clean one was. The guests are an ordered array, and not a random one. The dilute guest had no moment over 0.1 μB, so no cell has spin.", "tests": "On 15 ordered grain boundaries in 11 conductors, 25 Å of each crystal in the slab changed the resistance by at most 0.5%. Relaxing a region about 10 Å thicker around each of those boundaries changed its resistance by at most 2%. As a second code, SIESTA with TBtrans repeated 200 of our smaller ordered boundaries in PBEsol, on the same structures and by the same formula. Of those, 95 had a guest, and 183 were drawn at random. It gave no result on 2 more. Our DFT code's whole resistance differed from SIESTA's by a median 1.3%, and by at most 20%. In seven null tests, in which the guest was the host's own atom in a shaken supercell, the resistance came within 1.5% of the clean boundary's, and our margin for a real change is twice that. Without the refined run, what the guests add in the main method moved by a median 0.2% of the clean boundary's resistance, and by at most 3%, in 51 cells of 19 cases. A null test at copper's coherent twin was then 3.6% off, so without that run the margin is 7% at a boundary that reflects under a tenth.", "lab_check": "We found no usable measurement of what a known amount of an impurity adds to a boundary's resistance. On elemental metals' clean boundaries this method missed its lab check, as in earlier studies, since real polycrystals resisted up to several times as much.", "the_dilute_site": {"about": "In r²SCAN, PBEsol and RPBE, on r²SCAN's structures, scaled to each method's lattice, at a fixed length and at 0 K. A negative energy favours the boundary over the guest's lowest site in the bulk. In 20 tests, twice the area moved such an energy by about 0.04 eV on average (3 to 6% of the mean size), and by 0.2 eV at most. The lab check above isn't of these energies.", "sort": "in place of Mo", "distance_from_the_boundary's_plane_A": 0.16, "segregation_energy_eV": {"r²SCAN": -0.47, "PBEsol": -0.35, "RPBE": -0.38}}, "by_coverage": [{"guests_per_nm2": 1.01, "guests'_spacing_along_their_rows_and_between_those_A": [10.0, 9.9], "doubts": ["Some of these results are doubtful; see the notes after them."], "results": {"r²SCAN": {"specific_resistance_fOhm_m2": 0.887, "conductance_per_fOhm_m2": 0.5857, "perfect_crystal's_ballistic_conductance_per_fOhm_m2": 1.22, "percent_of_channels_reflected": 52.0, "program's_estimate_of_the_k_sum's_error_in_the_conductance_percent": 0.8}, "PBEsol": {"specific_resistance_fOhm_m2": 0.852, "conductance_per_fOhm_m2": 0.6079, "perfect_crystal's_ballistic_conductance_per_fOhm_m2": 1.26, "percent_of_channels_reflected": 51.8, "program's_estimate_of_the_k_sum's_error_in_the_conductance_percent": 0.9}, "LAK": {"specific_resistance_fOhm_m2": 0.932, "conductance_per_fOhm_m2": 0.5608, "perfect_crystal's_ballistic_conductance_per_fOhm_m2": 1.18, "percent_of_channels_reflected": 52.3, "program's_estimate_of_the_k_sum's_error_in_the_conductance_percent": 0.9}}, "clean_boundary's_specific_resistance_fOhm_m2": {"r²SCAN": 0.858, "PBEsol": 0.817, "LAK": 0.91}, "added_resistance_fOhm_m2": {"r²SCAN": 0.029, "PBEsol": 0.035, "LAK": 0.022}, "added_as_percent_of_the_clean": {"r²SCAN": 3, "PBEsol": 4, "LAK": 2}, "agreement": "The change is within our margin of 3% in some of the methods.", "in_r²SCAN": {"guest's_neighbours_within_1.25_times_its_shortest_bonds_A": {"Mo": [2.54, 2.56, 2.66, 2.66, 2.67, 2.67, 2.7, 2.86, 2.87, 2.95, 2.95]}, "widening_over_the_clean_boundary_A": -0.01, "grains'_slide_from_the_start_A": 0.01, "largest_change_in_a_distance_under_3.5_A_from_the_start_A": 0.01, "guest's_Bader_charge_e": 1.25}, "notes_on_the_results": {"doubts": ["In r²SCAN and PBEsol and LAK this cell or the clean one lacks the second, refined self-consistent run, so their difference is less sure.", "In the transmission's longer slab r²SCAN leaves a force of 0.14 eV/Å on a relaxed atom."]}}, {"guests_per_nm2": 3.04, "guests'_spacing_along_their_rows_and_between_those_A": [4.5, 7.4], "doubts": ["Some of these results are doubtful; see the notes after them."], "results": {"r²SCAN": {"specific_resistance_fOhm_m2": 1.09, "conductance_per_fOhm_m2": 0.5226, "perfect_crystal's_ballistic_conductance_per_fOhm_m2": 1.22, "percent_of_channels_reflected": 57.2, "program's_estimate_of_the_k_sum's_error_in_the_conductance_percent": 0.8}, "PBEsol": {"specific_resistance_fOhm_m2": 1.04, "conductance_per_fOhm_m2": 0.5459, "perfect_crystal's_ballistic_conductance_per_fOhm_m2": 1.26, "percent_of_channels_reflected": 56.6, "program's_estimate_of_the_k_sum's_error_in_the_conductance_percent": 0.8}, "LAK": {"specific_resistance_fOhm_m2": 1.17, "conductance_per_fOhm_m2": 0.4946, "perfect_crystal's_ballistic_conductance_per_fOhm_m2": 1.18, "percent_of_channels_reflected": 57.9, "program's_estimate_of_the_k_sum's_error_in_the_conductance_percent": 0.8}}, "clean_boundary's_specific_resistance_fOhm_m2": {"r²SCAN": 0.858, "PBEsol": 0.817, "LAK": 0.91}, "added_resistance_fOhm_m2": {"r²SCAN": 0.237, "PBEsol": 0.22, "LAK": 0.261}, "added_as_percent_of_the_clean": {"r²SCAN": 28, "PBEsol": 27, "LAK": 29}, "agreement": "All 3 methods with a value have it raise the resistance, by 27% to 29%.", "in_r²SCAN": {"guest's_neighbours_within_1.25_times_its_shortest_bonds_A": {"Mo": [2.55, 2.55, 2.64, 2.64, 2.65, 2.65, 2.7, 2.85, 2.85, 3.0, 3.0]}, "widening_over_the_clean_boundary_A": -0.07, "grains'_slide_from_the_start_A": 0.01, "largest_change_in_a_distance_under_3.5_A_from_the_start_A": 0.11, "guest's_Bader_charge_e": 1.26}, "notes_on_the_results": {"doubts": ["In r²SCAN and PBEsol and LAK this cell or the clean one lacks the second, refined self-consistent run, so their difference is less sure.", "In the transmission's longer slab r²SCAN leaves a force of 0.17 eV/Å on a relaxed atom."]}}], "the_boundary": {"about": "In r²SCAN, for the clean boundary in the periodic bicrystal. A bond joins atoms within 3.8 Å. An atom is disturbed if its neighbours lie, as a root mean square, over a tenth of the shortest bond from their places in either grain.", "lattice_constants_A": [3.151, 3.151, 3.151], "energy_J_m2": 2.032, "excess_volume_A3_per_A2": 0.28, "repeat's_area_A2": 32.9, "the_boundary's_plane_is": "no mirror or glide plane", "disturbed_atoms_per_nm2": 27.3, "net_bonds_missing_per_nm2": 12.1, "shortest_distances_A": {"bicrystal": {"Mo–Mo": 2.47}, "bulk": {"Mo–Mo": 2.73}}}, "structure_at_3.04_guests_per_nm2": {"guest's_place_among_the_atoms_between_counted_from_0": 19, "repeat_in_the_plane_A": [[4.4559, 0.0, 0.0], [-2.2279, 7.3892, 0.0]], "lower_crystal": {"fills_the_heights_below_A": 3.884, "vectors_A": [[-4.4559, 0.0, 0.0], [-2.2279, -7.3892, 0.0], [0.0, -2.687, 0.475]], "atoms_A": [["Mo", 1.115, 3.749, 6.972]]}, "atoms_between_A": [["Mo", 1.115, 5.093, 4.104], ["Mo", 1.115, 2.402, 4.597], ["Mo", -1.113, 7.098, 5.071], ["Mo", -1.113, 4.408, 5.549], ["Mo", 3.342, 1.723, 6.006], ["Mo", 1.115, 6.423, 6.498], ["Mo", 1.114, 3.738, 6.958], ["Mo", 1.114, 1.047, 7.448], ["Mo", -1.113, 5.744, 7.934], ["Mo", 3.342, 3.066, 8.405], ["Mo", 3.342, 0.392, 8.85], ["Mo", 1.114, 5.068, 9.359], ["Mo", 1.114, 2.444, 9.794], ["Mo", -1.114, 7.063, 10.258], ["Mo", -1.114, 4.407, 10.889], ["Mo", 3.342, 1.752, 11.208], ["Mo", 1.114, 6.336, 11.59], ["Mo", 1.114, 3.791, 12.302], ["Mo", 1.114, 1.052, 12.44], ["Al", 3.342, 0.374, 13.7], ["Mo", 3.342, 3.07, 13.75], ["Mo", -1.114, 5.782, 14.052], ["Mo", 1.114, 0.975, 14.986], ["Mo", 1.114, 3.692, 15.197], ["Mo", 1.114, 6.258, 15.762], ["Mo", 3.342, 1.649, 16.249], ["Mo", -1.114, 4.313, 16.624], ["Mo", -1.114, 6.98, 17.183], ["Mo", 1.114, 2.344, 17.671], ["Mo", 1.114, 4.974, 18.094], ["Mo", 3.342, 0.292, 18.582], ["Mo", 3.341, 2.98, 19.048], ["Mo", -1.114, 5.661, 19.521], ["Mo", 1.113, 0.955, 20.013], ["Mo", 1.113, 3.648, 20.491], ["Mo", 1.113, 6.329, 20.955], ["Mo", 3.341, 1.626, 21.441], ["Mo", -1.115, 4.316, 21.907], ["Mo", -1.115, 7.004, 22.388], ["Mo", 1.113, 2.308, 22.871]], "upper_crystal": {"fills_the_heights_above_A": 23.096, "vectors_A": [[4.4559, 0.0, 0.0], [2.2279, 7.3892, 0.0], [0.0, 2.687, 0.475]], "atoms_A": [["Mo", 1.113, 3.652, 20.484]]}}, "run_times": ["r²SCAN relaxation between two leads, in our DFT code (70 atoms): 14 s on one H200.", "r²SCAN relaxation of a bicrystal and its third vector, in our DFT code, 2 runs (168 atoms): 177 to 254 s each on 32 vCPUs (AMD EPYC).", "r²SCAN relaxation between two leads, in our DFT code, 2 runs (70 to 210 atoms): 89 to 1,000 s each on 32 vCPUs (AMD EPYC, Intel Xeon).", "r²SCAN transmission in our DFT code (312 atoms): 681 s on one H100.", "PBEsol transmission in our DFT code (312 atoms): 776 s on one H100.", "LAK transmission in our DFT code (312 atoms): 979 s on one H100.", "r²SCAN transmission in our DFT code, 2 runs (104 atoms): 1,622 to 2,360 s each on 32 vCPUs (Intel Xeon).", "PBEsol transmission in our DFT code, 2 runs (104 atoms): 1,150 to 2,321 s each on 32 vCPUs (AMD EPYC 9755).", "LAK transmission in our DFT code, 2 runs (104 atoms): 1,813 to 2,989 s each on 32 vCPUs (AMD EPYC, Intel Xeon).", "r²SCAN relaxation of a bicrystal and its third vector, in our DFT code, 2 runs (56 atoms): 43 to 147 s each on 16 vCPUs (AMD EPYC, AMD EPYC 9755)."]}